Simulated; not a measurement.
{"formula": "HfS2", "space_group": "R-3m", "property": "point defect", "of": {"defect": "interstitial Li"}, "method": {"name": "r²SCAN+rVV10 supercell at one k-point, searched from several starting structures in PBEsol, corrected for its size, and set against HSE06's band edges", "program": "VASP 6.6.1, with our DFT code for the band edges and the permittivity, and pydefect 0.10.1 for the correction", "known_error": "This sort of defect wasn't checked systematically, but donors' levels deeper than 0.1 eV were 0.4 eV from measured ones on average, and anion vacancies' 0.6 eV; formation energies were 0.5 eV off for Schottky and Frenkel pairs, nearly all in halides, and a like calculation of neutral oxygen vacancies was 0.8 eV off."}, "notes": ["Charges from +1 to −1 were calculated, in a supercell of 48 atoms whose images lie 10.3 Å apart. There, at one mean-value k-point, away from Γ, VASP relaxed eight defect structures with PBEsol, and then, with r²SCAN+rVV10, the best at each charge that the defect held. A relaxation stops, often at its first step in the second functional, once it is predicted to gain under 4 meV more in the first or 8 meV in the second, and that gain is counted. One that runs out of steps may have up to 50 meV left. The size correction (after Kumagai and Oba) uses a static permittivity of 5 to 36 by axis.", "Only the nearest neighbours are listed, so longer bonds may be left out.", "The remaining notes are on the crystal's structure and ground state.", "The gap in r²SCAN+rVV10 is typically 20 to 30% too narrow, by our tests."], "caution": "The crystal's structure or ground state is in some doubt; see the notes after the results.", "values": {"host_band_gap_eV": 1.78, "stable_charges": [1, 0], "transition_levels": [{"charges": "+1/0", "above_valence_band_eV": 1.76, "below_conduction_band_eV": 0.02, "kind": "shallow donor"}], "formation_energy_with_fermi_level_at_valence_band_top_eV": {"+1": -1.77, "0": -0.01}, "formation_energy_with_fermi_level_in_mid_gap_eV": -0.88, "growth_for_these_energies": {"favours_the_defect": "most", "chemical_potentials_from_elements_at_0_K_eV": {"Li": -1.74}, "in_equilibrium_with": ["solid LiHf₄S₈ from Alexandria"]}}, "structure": {"cell": {"a": 3.633, "c": 18.021}, "sites": [["Hf", "3a", 0, 0, 0], ["S", "6c", 0, 0, 0.2536]], "relaxed_in": "r²SCAN+rVV10", "starting_structure": "a calculated one from the Alexandria database"}, "ground_state": {"method": "r²SCAN+rVV10", "program": "our DFT code", "energy_above_hull_meV_per_atom": 7, "magnetic_order": "none"}, "notes_on_the_results": {"notes": ["Aligned by the mean electrostatic potential, HSE06's valence-band top lies 0.31 eV below r²SCAN+rVV10's, and its conduction-band bottom 0.18 eV above r²SCAN+rVV10's, whose gap is 1.28 eV with the supercell's settings. These values leave out spin–orbit coupling, which hardly changes the ground state's gap. Unless it is said below, a deep level stays put while those edges move, so its depth changes by that edge's shift.", "The level (+1/0) is shallow: no deeper state of its electron was found by a search that began in PBEsol, and a hydrogen-like model with a calculated band mass of 0.48 free-electron masses binds it by roughly 0.019 eV.", "At a charge of +1, it has 6 S at 2.62 Å.", "From its element at 0 K, whatever else that would form, it costs 1.74 eV less.", "With the Fermi level less than 1.77 eV above the valence-band top its energy is below zero, so it would form until it had pushed the Fermi level back. When neutral it costs about nothing, so it mixes freely with the host.", "The remaining notes are on the crystal's structure and ground state.", "The crystal lies 7 meV per atom above another structure of this formula, in space group P-3m1."]}, "run_times": {"this_property": ["Our DFT code, r²SCAN single point, 2 runs (3 atoms): 3 s (196 k-points) and 4 s (500 k-points) on 4 vCPUs (AMD EPYC).", "Our DFT code, r²SCAN single point with band energies, 3 runs (3 atoms): from 5 s (196 k-points, bands at 16 k-points) to 6 s (196 k-points, bands at 99 k-points) on 4 vCPUs (AMD EPYC), summing to 16 s.", "Our DFT code, HSE06 single point with band energies (3 atoms, 256 k-points, bands at 3 k-points): 31 s on 16 vCPUs (AMD EPYC).", "Our DFT code, r²SCAN DFPT Γ-point phonons, permittivity and Born charges with their ground state (3 atoms, 242 k-points, further k-points of its own for the field's response): 21 s on 4 vCPUs (AMD EPYC).", "pydefect, finite-size charge corrections, 8 runs: 2 to 3 s each on 4 vCPUs, summing to 17 s.", "Its runs, timed or not, include those on the perfect crystal, and any on an element, but not those behind its hull of competing phases."]}}